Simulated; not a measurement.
{"formula": "TlBiSeCl2", "space_group": "Cmcm", "property": "refractive index and optical absorption", "method": {"name": "r²SCAN+rVV10 by independent particles, moved to HSE06's gap, without excitons, local fields, phonons or spin–orbit coupling", "program": "dft", "known_error": "In our test on PbTe, whose gap spin–orbit coupling nearly closes, this method falsely made it a solar cell of 28% efficiency."}, "notes": ["If p, d or f levels of Tl and Bi form a band edge, spin–orbit coupling mixes them, which can shrink the spread between polarisations.", "The onsets share the error of HSE06's gap. In our tests on ten halides of Tl or Pb, HSE06 without spin–orbit coupling missed the measured gap by 0.3 eV on average, either way.", "In our tests on five halides of Tl or Pb, HSE06's gap with the coupling was 0.4 to 1.0 eV narrower than the measured one.", "Coordinates of k are in the reciprocal axes of the conventional cell.", "The remaining notes are on the crystal's structure and ground state.", "Without spin–orbit coupling, the gap in r²SCAN+rVV10 of a compound of Pb, Bi or Po can be far wider than the real one, as it is in PbTe and Bi₂Te₃.", "With spin–orbit coupling a gap in r²SCAN+rVV10 is usually too narrow, so it needn't be nearer the real one than the gap without."], "caution": "Some of these results are doubtful; see the notes after them.", "values": {"refractive_index_at_long_wavelengths": 3.38, "electronic_permittivity": 11.9, "refractive_index_at_589_nm": 2.86, "refractive_index_at_589_nm_by_polarisation": {"along a": 2.89, "along b": 2.63, "along c": 3.05}, "birefringence_at_long_wavelengths": 1.454, "birefringence_at_589_nm": 0.423, "abbe_number": null, "onset_of_direct_absorption_at_1_per_μm_eV": 1.1, "onset_above_band_gap_eV": 0.11, "onset_of_direct_absorption_at_10_per_μm_eV": 1.41, "direct_absorption_at_589_nm_per_μm": 57, "efficiency_of_an_ideal_solar_cell_0.5_μm_thick_by_direct_absorption_percent": 28.9}, "structure": {"cell": {"a": 4.126, "b": 17.862, "c": 8.267}, "sites": [["Tl", "4c", 0, 0.2934, 0.25], ["Bi", "4a", 0, 0, 0], ["Se", "4c", 0, 0.489, 0.25], ["Cl", "8f", 0, 0.1507, 0.0153]], "relaxed_in": "r²SCAN+rVV10", "starting_structure": "a calculated one from the Alexandria database"}, "ground_state": {"method": "r²SCAN+rVV10", "program": "dft", "energy_above_hull_meV_per_atom": 75, "magnetic_order": "none"}, "notes_on_the_results": {"notes": ["Spin–orbit coupling takes much of HSE06's gap, so this spectrum, which lacks it, may be far from the real one.", "Every transition is moved up by 0.15 eV, which makes the least direct gap 0.99 eV, as in HSE06. That is also its band gap.", "The transition across r²SCAN+rVV10's least direct gap, at the zone-boundary point k = (0, 1, 0), is allowed: its Kane energy 2|p|²/m is 2.64 eV, as a mean over polarisations (0.00 along a, 0.00 along b and 7.9 along c).", "Some polarisation reaches 1 per μm at 1.02 eV, and at 1.82 eV all of them do, a spread of 0.80 eV. By axis, it is first reached at 1.10 eV along a, 1.82 eV along b and 1.02 eV along c.", "Up to 8 eV, the mean ε₂, smoothed by 0.1 eV, has peaks of 24 at 1.9 eV and 6.4 at 5.7 eV.", "Light of 589 nm lies above the direct gap, so the index there is the real part of a complex one, which we haven't tested and which can change fast with the wavelength. The mean index doesn't rise from 656 nm to 486, where it is 4.74 and 2.26, so it has no Abbe number.", "The mean indices, the absorption, its onsets and the efficiency are from n and k averaged over the three principal polarisations, whose permittivities are the eigenvalues of the complex tensor. The electronic permittivity is the mean of those eigenvalues in the static limit, and so needn't be the mean index squared. At 589 nm the three polarisations have indices of 2.63, 2.89 and 3.05, and coefficients 4πk/λ of 1.8, 88 and 80 per μm. Where the polarisations differ much, a real film or powder can be far from their mean, depending on its grains' size and orientation. Strong transitions at lower photon energies push at least one polarisation's ε₁ near or below zero there. Local fields and those transitions' lifetimes would move and weaken that resonance, so the values at this wavelength are only rough.", "Sunlight (AM1.5G) offers 48.8 mA/cm² above the band gap of 0.99 eV, of which a film 500 nm thick on a mirror, with no reflection at its front, absorbs 45.1. With only the radiative loss of a perfect absorber with that gap, a film's efficiency would be 28.9%.", "Spin–orbit coupling, which is left out, leaves little or no band gap, and may move the onsets too. A solar cell's efficiency could be far from this one."]}, "run_times": {"this_property": ["HSE06 single point with band energies (10 atoms, 80 k-points, bands at 3 k-points): 25 s on 16 vCPUs (Intel Xeon).", "r²SCAN+rVV10 single point with independent-particle optics (10 atoms, 144 k-points, 112 bands, k·p interpolation between the k-points): 2.4 min on 4 vCPUs (Intel Xeon).", "r²SCAN+rVV10 single point with independent-particle optics (10 atoms, 144 k-points, 1 k-point for the optics, 17 empty bands): 53 s on 4 vCPUs (Intel Xeon).", "Together these used 20 vCPU-minutes."]}}